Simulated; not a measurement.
{"formula": "CeRu4P12", "space_group": "Im-3", "property": "band gap", "method": {"name": "HSE06, without phonons or spin–orbit coupling", "program": "dft", "known_error": "We have no test on such magnets, and in our tests on 44 magnetic insulators of 3d metals HSE06 missed the measured gap by 0.7 eV on average."}, "notes": ["Whether the gap is direct is judged in the zone of the magnetic cell, which is twice as large as the crystal's primitive cell and folds its bands.", "The remaining notes are on the crystal's structure and ground state.", "r²SCAN leaves the 4f electron of trivalent Ce at the Fermi level, which can make an insulator a metal. A partly filled 4f shell has several states in r²SCAN, and a calculation can end in one that is up to 0.1 eV per atom above the lowest.", "r²SCAN can choose the wrong magnetic order, or give one to a crystal that really has none."], "caution": "The crystal's structure or ground state is in some doubt; see the notes after the results.", "structure": {"cell": {"a": 8.065}, "sites": [["Ce", "2a", 0, 0, 0], ["Ru", "8c", 0.25, 0.25, 0.25], ["P", "24g", 0, 0.1436, 0.3567]], "relaxed_in": "r²SCAN", "starting_structure": "a calculated one from the Materials Project"}, "values": {"band_gap_eV": 0.33, "gap_type": "indirect", "least_direct_gap_eV": 0.37, "sizes_of_the_largest_moments_within_atomic_spheres_μB": {"Ce": 0.93}}, "measured": ["Measured: band gap 0.09 eV (filled skutterudite, resistivity).", "Measured: optical gap 0.2 eV (filled skutterudite, optical)."], "ground_state": {"method": "r²SCAN", "program": "dft", "energy_above_hull_meV_per_atom": 0, "band_gap_eV": 0.41, "magnetic_order": "antiferromagnetic", "kind_of_order_is_decided_in_this_method": false}, "notes_on_the_results": {"notes": ["The remaining notes are on the crystal's structure and ground state.", "The magnetic order is undecided, since the states that were compared may fill their orbitals differently."]}, "run_times": {"this_property": ["HSE06 single point with band energies, 2 runs (34 atoms, 3×3×3 k-mesh, bands at 4 k-points, spin-polarised): 5.0 to 8.1 min each on 32 vCPUs (AMD EPYC).", "PBEsol+U single point, 2 runs (34 atoms, 2×2×2 k-mesh, spin-polarised): 33 to 52 s each on 4 vCPUs (AMD EPYC).", "PBEsol+U search for the lowest filling of the orbitals (34 atoms, 2×2×2 k-mesh, spin-polarised, light settings): 61 s on 4 vCPUs (AMD EPYC).", "Together these used 7.2 vCPU-hours."]}}